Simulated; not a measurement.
{"film": "amorphous In–W oxide (In:W = 14:1)", "defect": "an oxygen vacancy", "series": "Oxygen vacancies in amorphous In–W oxide (In:W = 14:1), from site to site", "method": "Plane-wave PAW DFT in our DFT code, at the one k-point (¼, ¼, ¼) and at the film's own fixed lattice. r²SCAN found the structures, with the middle of a smooth cutoff at 330 eV in the searches and then at 540 eV. HSE06, DD-PBE0 and HISS are single points at those structures, at 510 eV. DD-PBE0 has 1/ε∞ = 0.24 of exact exchange, by the film's calculated ε∞, and HISS is a double range-separated hybrid. An even number of electrons was relaxed without spin, and then tested for a lower magnetic state in r²SCAN, but in the hybrids' single points only at saddles with a narrow gap, and where W has about a fifth or more of r²SCAN's highest filled level. \"HSE06, relaxed\" is no single point, but has each structure converged again in HSE06. At each charge DFT relaxed starting structures about the site, and for a full shell that stayed there a learned potential proposed more. The lowest form at the site was taken, which needn't be the lowest in the cell. Where hops were searched, it then settled, step by step, into any lower minimum that it reaches with its electrons kept, either over less than 0.2 eV or, if that minimum is no hop away, by a way no higher than its lowest hop. Values are for the settled form unless they say otherwise. No search was made for single electrons on one or two W ions, which r²SCAN may not hold. A vacancy lies at that O site of the perfect film which is left over when all O are matched to those by the least movement, so it can move while trapped electrons stay on some of the same metals. An ionised one often settles at another site, and its main level then includes that move. Annealing, which wasn't done, would let an ionised one find lower sites and the glass close up further about it, and so raise its levels. Where no other start held two electrons, some moved metals or an O by 1 to 3 Å to make room for them, and how fast such a form arises is unknown. A formation energy has the Fermi level at the conduction edge, counts O from ½O₂ and H from ½H₂ at rest, and has Kumagai and Oba's correction for a charge's images. A level (q/q′) is the Fermi level at which those charges tie. Levels are counted from the same method's conduction edge in the perfect cell, with its atoms at rest, so a negative one is in the gap and a positive one in the band. That edge is at Γ, from a 2×2×2 mesh. Electrons that spread over more than a quarter of the atoms are the band's, and give no value. Atoms' shares and charges, lengths and harmonic wavenumbers are r²SCAN's. A free energy adds the ideal gas and three modes for each atom that comes or goes, and no other change in the film's vibrations or edges. To see whether the glass itself had relaxed, each full shell's form was undone, with any missing O put back in the best of up to 25 holes. A form one hop away wasn't, and may include such a gain. It's the end of one of the lowest few hops, and others may end lower. A metal counts as bonded to O and to H within 2.65 and 2.45 Å for In and 2.55 and 2.25 Å for W. A bond to O is broken or made if it passes that by 0.15 Å on both sides. Coordinates are in Å from the O, the vacant site, the H or the middle of two H.", "film's_making": "The film is modelled by 6 cubic and periodic cells of 156 atoms, with no surface and no hydrogen of their own. They're fully oxidised (In at +3, W at +6), so no cation dopes them, and they have no carriers. A learned potential cooled each from a melt, at 30 K/ps from 1,900 to 700 K, at no pressure. Its cations began mixed at random, and cells so small can't show whether they would separate. 1 more of this film's cells was dropped for beginning to crystallise. r²SCAN relaxed the cells to zero pressure, though a cube keeps a shear stress, mostly of 1 to 2 GPa, and aged them: it put a vacancy (neutral, and +2) or a proton at each O, or a hydride beside each metal atom, relaxed, undid that and relaxed again, and kept forms that were over 0.04 eV lower with no O–O or metal–metal bond. A wider search can still find lower ones. A sputtered or ALD film isn't made so, and its structure may differ.", "known_errors": "A random sample of defects was repeated, across some tens of amorphous oxides of In or Sn with various other cations. At the same structures, 34 r²SCAN levels differed in VASP by 0.03 eV, and 70 formation energies by 0.05 (root mean squares; 2 and 4% of the gap). From each method's conduction edge, 136 levels lay on average 0.53 eV higher in r²SCAN than in the RPA with G₀W₀'s edge, and 0.38 higher in HSE06 (20 and 14% of G₀W₀'s gap). DD-PBE0's and HISS's differed from the RPA's by 2 and 4% of it (root mean squares), though their gaps are 19 and 23% wider. None of those was a one-electron level, or that of a hydroxyl's own search. The following tests are of the same methods in amorphous In–Ga–Zn oxides, and not in this film. At 34 sites r²SCAN's search was repeated with twice the effort and another seed. Of their 60 forms, 49 kept their energy within 0.05 eV. Seven came out lower, by up to 0.4 eV (about 30% of r²SCAN's gap), and four higher, by up to 0.75. Forms in five compositions were relaxed again in cells eight times as large, in r²SCAN at the lower cutoff and with no new search. Some bare vacancies then gave their electrons to the band, and fell by 0.4 to 1.5 eV (30% of r²SCAN's gap or more), so the small cell can hold forms that a film wouldn't. They were all three neutral ones whose filled level lay within 0.3 eV of the conduction edge, three of 13 from there to 0.7, and seven of nine at +1 within 0.6, but none of 13 deeper forms. With electrons kept at the defect, 39 levels moved by 0.05 eV (root mean square; 4% of that gap), and 81 formation energies by 0.06, but 20 others, in which more than five atoms move over 0.5 Å, by 0.18 (15%). Where the ionised vacancy barely stays at its site, how far it settles depends on the search. ", "lab_check": "Nothing that this method gives for defects in this film has been checked against measurements. Against six measured amorphous oxides with Sn or Mg, HSE06's gaps were on average 31% too narrow, and HISS's and DD-PBE0's 12 and 15% off (root mean squares). What follows is of the same method in oxides of In, Ga and Zn alone. We found no measured thermodynamic level or formation energy of this defect in an amorphous film, so those and their trends with composition are unchecked. In crystalline ZnO, each method makes the vacancy deep, with no stable +1 charge, as is observed. Its filled level's depth there was 32% (1.0 eV) less than its absorption peak's energy in HSE06, which misses our bar of 0.8 eV, and 9 to 11% less in DD-PBE0 and HISS. With no bar set, 53 neutral vacancies' filled levels in amorphous InGaZnO₄ were compared with the mean optical depths of states in two sorts of transistor, which were put down to vacancies only by comparison with DFT. On average HSE06's were 17 and 31% too shallow, DD-PBE0's 36 and 13% too deep, and HISS's within 15%. HSE06's gap of amorphous InGaZnO₄ is 21% under measured ones, and DD-PBE0's and HISS's are 8 to 9% over.", "cell": {"atoms": "In56 W4 O96", "side_Å": 12.8, "film's_density_g/cm³": 7.04}, "site": "cell 3, site 94 (InW), an O that was chosen at random, apart from its cell's others", "that_O_in_the_perfect_film": {"its_metals_(and_how_many_O_each_has)": "W at 1.76 Å (6 O), In at 2.26 Å (6 O)", "Bader_charge_e": -1.02, "electron's_potential_energy_over_the_mean_at_O_eV": -0.39, "atoms_within_3.5_Å_xyz": "O 0.00 0.00 0.00; W 0.49 -1.45 -0.87; In -0.61 1.39 -1.67; O 0.24 -0.75 -2.51; O -1.26 -2.30 -0.24; O 2.37 -1.18 -0.83; O 1.60 1.66 -1.59; O -0.71 -1.40 2.37; O 0.97 -2.77 0.68; O -2.47 0.59 -1.63; O -0.58 3.07 -0.41; W -0.61 -3.01 1.62"}, "cell's_gap_eV": {"r²SCAN": 1.26, "HSE06": 2.24, "DD-PBE0": 2.84, "HISS": 3.19, "HSE06, relaxed": 2.32}, "calculated_static_permittivity_in_the_correction": 18.3, "charges": [{"charge": "+2", "starting_structures": "25, of which 8 went to another place or bonding", "film's_change": {"furthest_move": "O by 1.69 Å", "move_over_0.5_Å": "5 O and 2 In", "bonds_broken": "5 In–O", "bonds_made": "7 In–O"}, "atoms_within_3.5_Å_xyz": "O -0.48 -0.07 -1.43; W 0.28 -1.54 -0.88; O -1.35 -2.08 0.00; O 2.06 -1.11 -0.99; O 0.88 -2.54 0.70; O 1.70 1.61 -1.60; O -0.60 -1.37 2.50; O -0.63 2.92 -0.37; In -1.23 2.00 -2.10; W -0.66 -2.97 1.72", "formation_energy_eV": {"r²SCAN": 2.2, "HSE06": 2.28, "DD-PBE0": 2.83, "HISS": 3.29, "HSE06, relaxed": 2.37}, "of_which_the_images'_correction_in_r²SCAN_eV": 0.31, "a_lower_form_one_hop_away": {"hop": "the vacancy moves", "barrier_in_r²SCAN_eV": 0.27, "formation_energy_eV": {"r²SCAN": 1.83, "HSE06": 1.87, "DD-PBE0": 2.42, "HISS": 2.91, "HSE06, relaxed": 1.93}}}, {"charge": "+1", "starting_structures": "3, of which 3 gave electrons to the conduction band", "no_form": "r²SCAN found none here, and the hybrids weren't tried."}, {"charge": "0", "starting_structures": "22, of which 6 gave electrons to the conduction band", "trapped_electrons": {"of_the_highest_filled_level": "W with 5 O has 25% (and gains 0.51 e), In with 4 O has 21% (and gains 0.57 e)", "closest_of_those_metals": "W–In at 2.85 Å, against 3.36 in the perfect film"}, "has_settled_at_another_O_site": {"its_metals_(and_how_many_O_each_has)": "W at 1.90 Å (6 O), In at 2.10 Å (6 O), In at 2.24 Å (6 O)", "Bader_charge_e": -1.2, "electron's_potential_energy_over_the_mean_at_O_eV": -0.74}, "from_the_chosen_site_Å": 2.78, "film's_change": {"furthest_move": "O by 2.22 Å", "move_over_0.5_Å": "2 O and 1 In", "bonds_broken": "5 In–O", "bonds_made": "4 In–O"}, "atoms_within_3.5_Å_xyz": "W -1.76 -0.58 -0.11; In 0.88 -1.64 -0.09; O -1.36 0.13 -1.70; O -1.88 0.99 0.73; In 1.11 2.31 -0.12; O -1.44 -1.80 1.53; O 2.04 1.17 1.56; O 1.10 -1.37 2.30; O 1.00 1.63 -2.22; O 1.22 -1.67 -2.26; O 3.14 -0.03 -0.72; O -2.22 -2.16 -1.18; O -0.71 3.22 -0.59; In 0.28 0.01 -3.35", "trapped_electrons'_Kohn–Sham_level_eV": {"r²SCAN": -0.78, "HSE06": -1.4, "DD-PBE0": -2.0, "HISS": -2.06, "HSE06, relaxed": -1.41}, "formation_energy_eV": {"r²SCAN": 3.69, "HSE06": 3.38, "DD-PBE0": 3.38, "HISS": 3.68, "HSE06, relaxed": 3.39}, "formation_energy_at_the_chosen_site,_before_it_settles_eV": {"r²SCAN": 3.74, "HSE06": 3.47, "DD-PBE0": 3.47, "HISS": 3.89, "HSE06, relaxed": 3.47}}], "level_(+2/0)_from_the_conduction_edge_eV": {"r²SCAN": 0.75, "HSE06": 0.55, "DD-PBE0": 0.27, "HISS": 0.19, "HSE06, relaxed": 0.51}, "that_level_with_the_lower_forms_one_hop_away_eV": {"r²SCAN": 0.93, "HSE06": 0.75, "DD-PBE0": 0.48, "HISS": 0.38, "HSE06, relaxed": 0.73}, "stable_charge_at_the_conduction_edge,_before_any_hop": {"r²SCAN": "+2", "HSE06": "+2", "DD-PBE0": "+2", "HISS": "+2", "HSE06, relaxed": "+2"}, "those_methods_agree_on_it": true, "levels_with_every_charge_at_the_chosen_site_eV": {"(+2/0)": {"r²SCAN": 0.77, "HSE06": 0.59, "DD-PBE0": 0.32, "HISS": 0.3, "HSE06, relaxed": 0.55}}, "note_on_the_runs": "A run of rough relaxations has up to four, with the time of all and the steps of the longest.", "run_times": ["rough r²SCAN relaxations of a search, in our DFT code, 27 runs (155 to 156 atoms): 58 to 2,239 s each on 4 vCPUs (AMD EPYC, Intel Xeon).", "relaxations with a learned potential, and not DFT, 2 runs (155 atoms): 7 to 9 s each on one shared H100.", "r²SCAN relaxation and single point, in our DFT code, 6 runs (155 to 156 atoms): 336 to 1,248 s each on 8 vCPUs (AMD EPYC, Intel Xeon).", "single points in HSE06, DD-PBE0, HISS, with the search for lower states, in our DFT code, 4 runs (155 to 156 atoms): 45 to 142 s each on one H100.", "HSE06 relaxation and single point, in our DFT code, 4 runs (155 to 156 atoms): 23 to 33 s each on one H100.", "the molecule O₂ in each method, in our DFT code (2 atoms): 331 s on 8 vCPUs (AMD EPYC 9755).", "r²SCAN force constants by finite differences, in our DFT code (156 atoms): 410 s on 8 vCPUs (Intel Xeon).", "single points in r²SCAN, HSE06, DD-PBE0, HISS, with the search for lower states, in our DFT code (156 atoms): 138 s on one H100.", "single points in HSE06, with the search for lower states, in our DFT code (156 atoms): 37 s on one H100."]}